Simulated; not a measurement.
{"material": "amorphous Si₆₃Al₃₇ oxynitride with 19% N", "nominal_atomic_percent": {"Al": 13.92, "N": 11.85, "O": 50.52, "Si": 23.71}, "how_its_cells_were_made": "The learned potential PET-MAD-S 1.6 cooled 6 melts of about 101 atoms (starting temperature 3600 to 4100 K) at 80 to 91 K/ps, with its pressure corrected to DFT's, to 45% of their starting temperature, and then to 300 K in a few ps. VASP, in r²SCAN+rVV10 without spin, then relaxed each glass's atoms and volume at 0 K. Springs kept the hot anions from pairing. So fast a quench leaves more disorder than a real glass has, and the composition may really crystallise or unmix.", "cell": "Number 3 of 6. One cell's values scatter about the glass's.", "atoms_in_the_cell": {"Al": 14, "N": 12, "O": 51, "Si": 24}, "structure": {"method": "A learned potential's quench, last relaxed in r²SCAN+rVV10 by our DFT code.", "cubic_cell_side_angstrom": 10.771, "positions_angstrom": {"Al": [[8.79, 5.97, 2.04], [10.71, 3.99, 1.46], [7.27, 7.26, 10.17], [6.6, 0.5, 6.31], [7.48, 8.68, 7.19], [4.13, 2.03, 4.59], [6.02, 6.85, 2.82], [10.23, 4.89, 6.77], [1.91, 7.48, 3.01], [8.5, 7.08, 4.84], [0.94, 8.34, 0.57], [7.14, 9.62, 4.0], [7.73, 6.13, 7.95], [10.4, 0.18, 9.9]], "N": [[7.1, 2.08, 7.33], [6.04, 0.91, 10.15], [7.36, 9.22, 10.58], [4.99, 1.39, 6.04], [0.38, 3.99, 5.34], [8.88, 8.73, 4.05], [7.75, 4.5, 1.53], [3.27, 3.58, 5.08], [0.49, 5.47, 8.22], [9.77, 4.75, 10.73], [7.66, 6.14, 3.48], [8.6, 4.56, 7.59]], "O": [[7.33, 1.72, 1.73], [8.77, 7.42, 0.98], [3.39, 9.73, 8.42], [7.15, 5.49, 9.84], [1.85, 1.75, 4.28], [2.8, 5.61, 9.81], [3.94, 8.71, 6.18], [3.43, 0.69, 10.31], [5.69, 8.0, 4.12], [7.72, 7.05, 6.39], [9.32, 8.98, 7.28], [8.72, 0.48, 9.78], [5.46, 3.09, 0.31], [3.04, 2.86, 10.64], [9.13, 10.04, 1.82], [7.26, 0.66, 4.23], [1.48, 2.16, 6.85], [5.36, 5.24, 2.83], [9.81, 2.31, 7.96], [4.66, 9.24, 0.07], [6.74, 7.57, 8.51], [10.35, 0.4, 6.07], [0.7, 1.4, 10.49], [6.85, 9.59, 5.76], [1.47, 6.19, 4.01], [0.33, 0.05, 8.26], [7.86, 2.98, 9.95], [2.96, 4.94, 7.26], [10.28, 9.24, 10.55], [6.99, 3.26, 3.84], [6.11, 7.42, 1.1], [0.18, 10.77, 3.41], [9.06, 6.88, 9.14], [5.01, 1.68, 3.14], [0.62, 6.75, 10.55], [6.33, 9.72, 2.35], [2.03, 9.42, 10.63], [4.58, 2.61, 8.51], [3.2, 8.27, 3.76], [9.94, 6.12, 5.33], [1.54, 4.59, 1.2], [2.48, 7.37, 8.0], [2.13, 1.05, 1.83], [0.02, 2.51, 2.37], [1.31, 9.16, 6.6], [2.37, 7.14, 1.32], [6.94, 10.22, 8.01], [10.22, 5.18, 2.79], [5.39, 4.18, 6.61], [0.45, 8.44, 2.36], [4.21, 6.25, 5.35]], "Si": [[0.19, 5.32, 4.3], [6.63, 1.77, 3.22], [1.99, 5.85, 0.39], [6.85, 4.61, 2.98], [2.77, 8.76, 7.27], [6.0, 9.07, 0.95], [2.18, 1.58, 0.3], [0.13, 1.41, 7.23], [4.5, 2.18, 10.06], [4.25, 7.8, 4.87], [0.96, 1.34, 2.95], [1.73, 2.99, 5.42], [7.22, 10.67, 9.52], [2.16, 5.82, 8.3], [6.76, 2.12, 0.27], [5.47, 2.6, 7.13], [8.09, 4.47, 10.69], [3.99, 4.79, 6.02], [10.62, 9.78, 6.94], [8.3, 2.98, 8.02], [10.29, 5.9, 9.55], [3.42, 9.84, 10.02], [10.02, 9.48, 3.09], [8.87, 9.02, 0.62]]}}, "density": {"method": "The volume that VASP's r²SCAN+rVV10 gave after the learned potential's quench.", "known_error": "It was 4% from the measured density (root mean square) in 45 oxide glasses and dense films.", "g_per_cm3": 2.71}, "thermal_conductivity": {"method": "Calculated by the harmonic theory of Allen and Feldman, in r²SCAN+rVV10 without spin, by our plane-wave PAW DFT code. That relaxed the cell's atoms again at its volume, to 0.003 eV/Å, and found its force constants by perturbation theory, at 500 eV and Γ. They were interpolated to 4×4×4 wavevectors, with the long-ranged forces of the Born charges. A mode's diffusivity sums its couplings to the others by the heat flux, and we gave that sum's delta function a Gaussian's standard deviation of 1.6 meV, which is four spacings of the lower half of the modes. The modes have Bose–Einstein statistics, and the structure is frozen at every temperature. Anharmonicity, the long free paths of sound waves, any electrons' heat and a film's interfaces are left out.", "known_error": "It usually reads low, and it failed its check on films. For about 55 bulk oxide glasses at room temperature, it gave a median 0.8 of the measured value, and 0.65 to 1.1 for eight in ten. About a quarter of those were measured as diffusivities, which we multiplied by our own heat capacities. For 19 oxide and nitride films the median was 0.8 too, but that range was 0.5 to 1.6, and it predicted the changes between one laboratory's films no better than assuming none. In–Zn and In–Ga–Zn oxides read 0.45 to 0.75, and no oxide of Hf or Zr could be checked. Other temperatures are nearly unchecked, and the cold values can be much lower still, as Si₃N₄'s was at 100 K.", "at_300_k_w_per_m_k": 1.03, "along_x_y_and_z_at_300_k_w_per_m_k": [0.878, 1.08, 1.13], "by_temperature_w_per_m_k": {"100 K": 0.439, "150 K": 0.658, "200 K": 0.82, "250 K": 0.939, "300 K": 1.03, "400 K": 1.15, "500 K": 1.22, "600 K": 1.27}}, "dielectric_response": {"method": "Perturbation theory in r²SCAN+rVV10 by our DFT code, on a shifted 2×2×2 mesh, with the ions' part from the harmonic modes at Γ. One soft mode can dominate that part in a cell.", "known_error": "These weren't themselves checked against measurements. In 356 oxide cells both constants were a median 2% above those of a method in VASP, whose static constant erred by about 25% against measured oxides. That one was 1.6 to 1.8 times too high for five of nine films with much La or Zr, and only 0.4 to 0.6 of the four highest measured constants, those of Nb₂O₅, SrTa₂O₆, LaLuO₃ and a bismuth borate.", "electronic_dielectric_constant": 2.72, "static_dielectric_constant": 6.7, "mean_born_charges_e": {"Al": 2.72, "N": -2.07, "O": -1.75, "Si": 3.18}}, "run_times": ["r²SCAN+rVV10 relaxation, perturbation theory with a field and Allen–Feldman sums in our DFT code (101 atoms): 355 s on 16 vCPUs (AMD EPYC)."]}